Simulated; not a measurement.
{"series": "Loss of Et from MHEt2 as a radical, in the gas", "what_changes": "the central atom, M", "about": "These values are gathered from the members' own records, and the series may have further members that aren't given here. A pair of members is compared in the methods that have both. The methods disagree on it if two put it in opposite orders, each by more than any stated margin, and it's otherwise too close to tell if one is within that margin. Signs are counted likewise. A percentage is null where the mean size is within the margin. Agreement between methods doesn't show that they're right.", "quantities": [{"quantity": "the reaction's enthalpy at 298 K, in kJ/mol", "methods_and_checks": ["Single points, in Gaussian bases, on PBE0-D3(BJ) structures, with shared vibrational and spin–orbit terms. CCSD(T) is in a triple-zeta basis, with MP2's correction to quadruple zeta. A member may never have been made. The check that follows covers only the members that are marked as within it. On 36 measured main-group bond enthalpies (nearly all to H, halogens or alkyls, and none of them to Ga or In), ωB97M-V is off by a mean of 10 kJ/mol (3.1%), and passes the marks that were set beforehand."], "members": [{"member": "BHEt2", "ωB97M-V": 426.8, "PBE0-D3(BJ)": 407.9, "r²SCAN-D4": 387.6, "ωB97M(2)": 425.6, "CCSD(T)": 418.0}, {"member": "AlHEt2", "ωB97M-V": 327.9, "PBE0-D3(BJ)": 302.2, "r²SCAN-D4": 289.5, "ωB97M(2)": 325.2, "CCSD(T)": 319.2}, {"member": "GaHEt2", "ωB97M-V": 293.2, "PBE0-D3(BJ)": 281.4, "r²SCAN-D4": 267.2, "ωB97M(2)": 299.5, "CCSD(T)": 299.0}, {"member": "InHEt2", "ωB97M-V": 244.9, "PBE0-D3(BJ)": 230.3, "r²SCAN-D4": 213.1, "ωB97M(2)": 247.7, "CCSD(T)": 244.8}], "agreement": {"margin": 4.0, "all methods": {"on_each_member's_sign": {"agree": 4, "disagree": 0}, "on_each_pair's_order": {"agree": 6, "disagree": 0}}, "PBE0-D3(BJ) against ωB97M-V": {"on_each_member's_sign": {"agree": 4, "disagree": 0}, "on_each_pair's_order": {"agree": 6, "disagree": 0}, "mean_difference": -17.8, "mean_absolute_difference_as_percent_of_the_mean_size": 5.5, "mean_absolute_difference_in_changes_between_members_as_percent_of_their_mean_size": 7.9}, "r²SCAN-D4 against ωB97M-V": {"on_each_member's_sign": {"agree": 4, "disagree": 0}, "on_each_pair's_order": {"agree": 6, "disagree": 0}, "mean_difference": -33.8, "mean_absolute_difference_as_percent_of_the_mean_size": 10.5, "mean_absolute_difference_in_changes_between_members_as_percent_of_their_mean_size": 8.0}, "ωB97M(2) against ωB97M-V": {"on_each_member's_sign": {"agree": 4, "disagree": 0}, "on_each_pair's_order": {"agree": 6, "disagree": 0}, "mean_difference": 1.3, "mean_absolute_difference_as_percent_of_the_mean_size": 1.0, "mean_absolute_difference_in_changes_between_members_as_percent_of_their_mean_size": 5.3}, "CCSD(T) against ωB97M-V": {"on_each_member's_sign": {"agree": 4, "disagree": 0}, "on_each_pair's_order": {"agree": 6, "disagree": 0}, "mean_difference": -2.95, "mean_absolute_difference_as_percent_of_the_mean_size": 1.8, "mean_absolute_difference_in_changes_between_members_as_percent_of_their_mean_size": 9.0}}}, {"quantity": "the length of the bond that breaks, in Å", "methods_and_checks": ["Relaxed in PBE0-D3(BJ), in the DFT code. On 33 measured gas-phase bond lengths, PBE0-D3(BJ) is off by a mean of 0.009 Å (0.5%), and passes the marks that were set beforehand."], "members": [{"member": "BHEt2", "PBE0-D3(BJ)": 1.561}, {"member": "AlHEt2", "PBE0-D3(BJ)": 1.962}, {"member": "GaHEt2", "PBE0-D3(BJ)": 1.968}, {"member": "InHEt2", "PBE0-D3(BJ)": 2.173}]}]}